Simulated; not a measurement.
{"formula": "InSiTe3", "space_group": "P-31m", "property": "dielectric response", "method": {"name": "r²SCAN perturbation theory for the field, and r²SCAN+rVV10 finite displacements for the vibrations, at 0 K", "program": "dft", "known_error": "In our tests against measurements, in r²SCAN, electronic permittivities of main-group and closed-shell compounds were typically 4% too high (65 crystals), and static ones under 20 were 4% off (85, mostly measured at room temperature)."}, "notes": ["In our tests on crystals that have gaps under 1.5 eV and no Pb or Bi, the electronic permittivity was up to 40% off.", "The indices and the reflectance, at normal incidence, hold well below the gap and above the vibrations, and the polarisability is by Clausius and Mossotti's relation. A single permittivity is a mean over directions, and the single index and the reflectance follow from the mean electronic permittivity. The principal indices are listed lowest first, and the birefringence is their spread.", "Tensors have x along a and y in the plane of a and b, and a Born tensor is that of the atom at its site's listed position, with a row for each direction of the field.", "The listed frequencies are harmonic, at Γ and transverse, with each degenerate set given once. Stability away from Γ wasn't calculated.", "The values leave out spin–orbit coupling.", "The remaining notes are on the crystal's structure and ground state.", "Without spin–orbit coupling, a narrow gap in r²SCAN+rVV10 of a compound of Sb, Te, Hg or Tl can be too wide as well as too narrow.", "With spin–orbit coupling a gap in r²SCAN+rVV10 is usually too narrow, so it needn't be nearer the real one than the gap without."], "structure": {"cell": {"a": 7.077, "c": 7.213}, "sites": [["In", "2c", "1/3", "2/3", 0], ["Si", "2e", 0, 0, 0.1602], ["Te", "6k", 0.3388, 0, 0.2626]], "relaxed_in": "r²SCAN+rVV10", "starting_structure": "a calculated one from the Materials Project"}, "values": {"static_permittivity": 17.2, "electronic_permittivity": 11.0, "ionic_permittivity": 6.2, "refractive_index": 3.32, "principal_refractive_indices": [2.904, 3.509, 3.509], "birefringence": 0.605, "reflectance_below_the_gap": 0.288, "electronic_polarisability_Å3_per_formula_unit": 28.7, "static_permittivity_tensor": [[21.2, 0, 0], [0, 21.2, 0], [0, 0, 9.31]], "electronic_permittivity_tensor": [[12.3, 0, 0], [0, 12.3, 0], [0, 0, 8.44]], "born_charges_e": [{"site": "In", "mean": 3.71, "tensor": [[4.44, 0, 0], [0, 4.44, 0], [0, 0, 2.24]]}, {"site": "Si", "mean": 1.56, "tensor": [[2.2, 0, 0], [0, 2.2, 0], [0, 0, 0.26]]}, {"site": "Te", "mean": -1.76, "tensor": [[-2.48, 0, 0.3], [0, -1.95, 0], [0.23, 0, -0.83]]}], "infrared_active_frequencies_cm-1": [74, 78, 96, 112, 154, 245, 356], "permittivity_that_each_adds": [1.58, 0.06, 2.05, 1.92, 0.2, 0.03, 0.36], "other_optical_frequencies_cm-1": [38, 60, 81, 97, 108, 114, 115, 123, 148, 360, 488], "highest_polar_longitudinal_frequency_cm-1": 364}, "ground_state": {"method": "r²SCAN+rVV10", "program": "dft", "energy_above_hull_meV_per_atom": 0, "magnetic_order": "none"}, "notes_on_the_results": {"notes": ["Of the 6.20 that the ions add to the mean permittivity, 2.05 comes from the vibration at 96 cm⁻¹ (kinetic energy 76% Te and 23% In), 1.92 from that at 112 cm⁻¹ (73% Te and 25% In) and 1.58 from that at 74 cm⁻¹ (65% Te and 30% In). The polar vibrations' mean frequency, weighted by what each adds and taken over inverse squares, is 95 cm⁻¹.", "The lowest optical vibration's kinetic energy is 56% Te and 44% In, and the highest one's 99% Si.", "The structure's symmetry forbids piezoelectricity."]}, "run_times": {"this_property": ["r²SCAN+rVV10 finite-difference Γ-point phonons with their ground state (10 atoms, 81 k-points): 79 s on 16 vCPUs (AMD EPYC).", "r²SCAN DFPT permittivity and Born charges with their ground state, 2 runs (10 atoms): 97 s (81 k-points, 160-point k-mesh for the field's response in a reduced basis) and 6.1 min (7×7×7 k-mesh, 10×10×10 k-mesh for the field's response in a reduced basis) on 16 vCPUs (AMD EPYC).", "Together these used 2.4 vCPU-hours."]}}